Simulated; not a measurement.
{"formula": "Y2Rh4Ga3Al", "space_group": "P-4m2", "property": "relaxed structure and formation energy", "method": {"name": "r²SCAN", "program": "dft", "known_error": "On alloys and other crystals with few anions or none in our tests, it missed measured formation enthalpies by 0.05 eV per atom and volumes by 1.5% on average. Its competing phases and elements may have used any of our builds. Put on one zero, their energies agreed within 0.13 meV per atom in nine of ten, but about one magnetic run in fifty ended in another state."}, "notes": ["A learned potential took the relaxation's first steps, and DFT finished it. No distortion of lower symmetry was looked for, except any that an order of spins or orbitals brings, so the crystal may be unstable against one.", "The hull is built from a list of measured and predicted phases of these elements, in the same method. Most of those were relaxed by a learned potential and then loosely by DFT, which in a few left the potential's cell as it was.", "In our tests the cohesive energies of 22 transition metals missed by 0.4 eV per atom on average, and a compound carries its elements' errors in proportion.", "The states at the Fermi level are averaged over about 0.1 eV.", "A label such as Rh1 counts that element's sites, in the structure's order.", "The formation energy is relative to hcp Y (ferromagnetic in r²SCAN, unlike the real metal; the moments lower that metal by about 40 meV per Y atom), fcc Rh, α-Ga and fcc Al.", "Our list of phases has no other structure of this formula, so none was compared."], "values": {"formation_energy_eV_per_atom": -0.901, "energy_above_hull_meV_per_atom": 61, "cohesive_energy_eV_per_atom": 5.11, "band_gap_eV": 0.0, "states_at_fermi_level_per_eV_per_atom": 0.46, "unenhanced_sommerfeld_coefficient_mJ_per_K2_per_mol_of_atoms": 1.09, "density_g_per_cm3": 7.74, "volume_Å3_per_atom": 17.72, "magnetic_order": "none", "dimensions_of_bonding": 3, "is_polar": false, "nearest_neighbours_Å": {"Rh–Ga": 2.43, "Rh–Al": 2.47, "Y–Rh": 3.15}, "neighbours": {"Y": "8 Rh (4 at 3.15 and 4 at 3.27 Å), 6 Ga (4 at 3.18 and 2 at 3.37 Å) and 2 Al at 3.37 Å", "Rh1 and Rh2": "4 Ga at 2.46 Å, 4 Rh at 2.98 Å and 4 Y at 3.15 Å [distorted cuboctahedron]", "Rh3": "3 Ga (1 at 2.43 and 2 at 2.47 Å), 2 Al at 2.47 Å and 4 Y at 3.27 Å", "Ga1": "4 Rh at 2.47 Å, 4 Al at 2.98 Å and 4 Y at 3.37 Å", "Ga2": "5 Rh (1 at 2.43 and 4 at 2.46 Å) and 4 Y at 3.18 Å", "Al": "4 Rh at 2.47 Å, 4 Ga at 2.98 Å and 4 Y at 3.37 Å"}, "shortest_distances_of_other_pairs_Å": {"Ga–Ga": 3.9}, "lowest_mixture_of_other_formulas": [{"formula": "Y2Rh4Ga3", "space_group": "Cmce", "share_of_atoms": 0.36, "formation_energy_eV_per_atom": -0.909, "structure_is_from": "OQMD"}, {"formula": "YRhGa", "space_group": "Pnma", "share_of_atoms": 0.24, "formation_energy_eV_per_atom": -0.943, "structure_is_from": "the Materials Project"}, {"formula": "RhAl", "space_group": "Pm-3m", "share_of_atoms": 0.2, "formation_energy_eV_per_atom": -1.167, "structure_is_from": "the Materials Project"}, {"formula": "Y2Rh3Ga5", "space_group": "Ibam", "share_of_atoms": 0.2, "formation_energy_eV_per_atom": -0.876, "structure_is_from": "OQMD"}], "energy_above_that_mixture_meV_per_atom": 61}, "structure": {"cell": {"a": 4.22, "c": 9.952}, "sites": [["Y", "2g", 0, 0.5, 0.2354], ["Rh", "1a", 0, 0, 0], ["Rh", "1b", 0.5, 0.5, 0], ["Rh", "2g", 0, 0.5, 0.6294], ["Ga", "1c", 0.5, 0.5, 0.5], ["Ga", "2g", 0, 0.5, 0.8738], ["Al", "1d", 0, 0, 0.5]], "relaxed_in": "r²SCAN", "before_relaxation": {"source": "a calculated one from the Alexandria database", "space_group": "P-4m2", "cell": {"a": 4.228, "c": 10.142}, "sites": [["Y", "2g", 0, 0.5, 0.2364], ["Rh", "1a", 0, 0, 0], ["Rh", "1b", 0.5, 0.5, 0], ["Rh", "2g", 0, 0.5, 0.6302], ["Ga", "1c", 0.5, 0.5, 0.5], ["Ga", "2g", 0, 0.5, 0.8717], ["Al", "1d", 0, 0, 0.5]]}}, "notes_on_the_results": {"notes": ["No lower state came from starting with parallel or opposed spins."]}, "run_times": {"relaxation_and_ground_state": ["The learned potential PET-MAD, first guess at the structure, which DFT may not use (10 atoms): 16 s on 4 vCPUs (AMD EPYC).", "r²SCAN single point, 8 runs (10 atoms): from 14 s (64 k-points, spin-polarised) to 38 s (196 k-points, spin-polarised, light settings) on 4 vCPUs (Intel Xeon), summing to 3.3 min.", "r²SCAN single point, 4 runs (20 atoms, spin-polarised, light settings): from 11 s (98 k-points) to 20 s (108 k-points) on 16 vCPUs, summing to 62 s.", "r²SCAN relaxation, 2 runs (10 atoms, 4 steps): 10 s (256 k-points) and 12 s (486 k-points) on 16 vCPUs (AMD EPYC).", "r²SCAN single point with band energies (10 atoms, 256 k-points, bands at 126 k-points): 13 s on 16 vCPUs (Intel Xeon).", "Together these used 40 vCPU-minutes."]}}